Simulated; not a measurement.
{"formula": "Tl2InVF6", "space_group": "P-1", "property": "effective masses", "method": {"name": "r²SCAN+U without spin–orbit coupling or phonons, as the bare bands' conductivity masses, averaged over each edge's carriers at 300 K", "program": "The DFT code and BoltzTraP2 26.3.1"}, "notes": ["A carrier's mass is the harmonic mean over directions.", "The distance to the next band is the least at one k-point, among the states within 0.1 eV of the edge.", "A density-of-states mass is that of one band with both spins which would hold as many carriers.", "The moments are held in their order, which a real crystal may have lost at 300 K. Another order, even of nearly the same energy, can halve or double a heavy mass.", "Values are capped at 50 mₑ. A heavier mass is only rough, and the interpolation's noise can make it far too light.", "These masses can depend strongly on the U, and with the same U two codes differed by a quarter in one of our tests. Real carriers in such a crystal may hop as small polarons, which are left out.", "Coordinates of k are in the reciprocal axes of the conventional cell.", "The remaining notes are on the crystal's structure and ground state.", "In our tests on five chlorides and bromides, the gap in r²SCAN with a U was up to 1.5 eV too narrow. We have tested no fluoride, whose gap may be several eV too narrow.", "r²SCAN+U can choose the wrong magnetic order, or give one to a crystal that really has none."], "caution": "Some of these results are doubtful; see the notes after them.", "structure": {"cell": {"a": 6.025, "b": 6.056, "c": 6.508, "alpha": 64.27, "beta": 63.91, "gamma": 60.8}, "sites": [["Tl", "2i", 0.2483, 0.249, 0.269], ["In", "1a", 0, 0, 0], ["V", "1h", 0.5, 0.5, 0.5], ["F", "2i", 0.2284, 0.3325, 0.6502], ["F", "2i", 0.2487, 0.7911, 0.6341], ["F", "2i", 0.3722, 0.6815, 0.2247]], "relaxed_in": "r²SCAN+U (U = 1 eV on V)", "starting_structure": "a calculated one from the Alexandria database"}, "values": {"electron_mass_mₑ": 13, "electron_masses_by_direction_mₑ": {"at 12° from c": 7.2, "at 12° from the normal to the ac plane": 12, "at 17° from the normal to the bc plane": "over 50"}, "electron_density_of_states_mass_mₑ": 8.1, "effective_density_of_conduction_states_at_300_K_per_cm3": 5.8e+20, "conduction_bottom_at": "zone-boundary point k = (0.5, 0, 0)", "distance_to_the_next_conduction_band_of_its_spin_eV": 0.55, "distance_to_the_conduction_bottom_of_the_other_spin_eV": 0.59, "hole_mass_mₑ": 14, "hole_masses_by_direction_mₑ": {"at 17° from [110]": 8.3, "at 23° from the normal to the ab plane": 15, "at 19° from [1−10]": 38}, "hole_density_of_states_mass_mₑ": 12, "effective_density_of_valence_states_at_300_K_per_cm3": 1e+21, "valence_top_at": "near k = (0.52, 0.29, 0.66)", "distance_to_the_next_valence_band_of_its_spin_eV": 0.01, "distance_to_the_valence_top_of_the_other_spin_eV": 0.56}, "ground_state": {"method": "r²SCAN+U", "program": "dft", "energy_above_hull_meV_per_atom": 46, "magnetic_order": "ferromagnetic", "kind_of_order_is_decided_in_this_method": false}, "notes_on_the_results": {"notes": ["Electrons, whose edge lies at the zone-boundary point k = (0.5, 0, 0): 7.22 mₑ at 12° from c, 11.9 at 12° from the normal to the ac plane and 59 at 17° from the normal to the bc plane, with a harmonic mean of 12.5. Their density-of-states mass, that of one band with both spins which would hold as many carriers as all their valleys do, is 8.10 mₑ. At the edge's own wavevector, the next band of its spin lies 1.30 eV higher. Among the states within 0.1 eV of the edge, that vertical distance falls to about 0.55 eV. The other spin's edge lies about 0.59 eV higher.", "HSE06 puts the conduction bottom near k = (0.25, −0.25, 0.42), so the electrons' masses may differ from these.", "HSE06 puts the valence top at Γ, so the holes' masses may differ from these.", "The gap of these bands, 1.74 eV, is well under HSE06's, 3.31, but HSE06 can overstate the gaps of such compounds, so either may be the nearer.", "The remaining notes are on the crystal's structure and ground state.", "The magnetic order is undecided, since the lowest states are too close to rank with confidence.", "The gap depends on the order: in r²SCAN+U and on the same k-points, another state, with opposed spins and no net moment, has a gap that is 0.06 eV wider."], "on_the_method": {"known_error": "We have no test on magnets or on bands as narrow as its electrons' and holes', whose masses depend strongly on the functional and the U, and whose real carriers often hop as small polarons."}}, "run_times": {"this_property": ["r²SCAN+U single point with band energies, 5 runs (10 atoms, 6×6×6 k-mesh, spin-polarised): from 14 s (bands at 148 k-points) to 48 s (bands at 320 k-points) on 16 vCPUs, summing to 2.4 min.", "BoltzTraP2, band interpolation and Boltzmann transport (10 atoms, 3 bands, 416 irreducible k-points): 3 s on 4 vCPUs (AMD EPYC).", "Together these used 39 vCPU-minutes."]}}